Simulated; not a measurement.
{"material": "amorphous Sb₇Se₈₄S₉", "family": "selector and phase-change alloys", "design": {"base": "Se", "second": "Sb", "second_percent": 7, "third": "S", "third_percent": 9, "fourth": null, "fourth_percent": 0}, "nominal_atomic_percent": {"S": 9.0, "Sb": 7.0, "Se": 84.0}, "method": "One cell of this glass. A learned potential (a NEP) made a melt of about 100 atoms at 1400 K. The DFT code then cooled it on r²SCAN+rVV10's own forces, from 1200 to 300 K at 14 K/ps under 0.3 GPa, at Γ, with large-core PAW datasets, a cutoff of 300 eV, a smearing of 0.15 eV, steps of 7 fs and a loose convergence of the electrons. It then relaxed the atoms and the volume at 0 K, with its usual datasets. One cell's values scatter about the glass's. The load was chosen to bring six trial glasses near their measured densities when a learned potential cooled them. So fast a quench leaves more disorder than a real glass has, and the composition may really crystallise or unmix. The DFT code calculated the cells in r²SCAN+rVV10 at Γ, without spin. A cell counts as relaxed if no force is over 0.15 eV/Å. A learned potential proposes how the ions follow a strain or a field, and directions in which it slides are pinned. That can leave one cell's modulus a fifth too high. The moduli are Voigt's averages, an upper bound. Neighbours are counted within 0.4 Å of the sum of their covalent radii but not across four-membered rings, and their means are over the atoms. The mean bond length averages each kind of bond's median. The formation energy is from the elements' crystals, in the same build and at the same cutoff but on their own k-meshes, with no correction. The electrons' responses are plain r²SCAN's. ε∞ and the Born charges are by perturbation theory, on a shifted 2×2×2 mesh. The spectrum is the DFT code's, of independent electrons on a 2×2×2 mesh, with the empty bands raised by HSE06's shift. Tauc's line is fitted where α is 100,000 to 400,000 per cm. The index is at 1550 nm, from that spectrum alone. The index leaves out the defects' absorption, below the Tauc gap or under 0.25 eV in r²SCAN. From that cut up to the foot of the range of Tauc's fit, or to 0.2 eV above the cut if that is higher, ε₂ is capped by a curve of Tauc's form, (1 − cut/E)², which is scaled to meet the spectrum there, so that ε₂ falls to zero with no step. That shape is a choice. The cut, and the share of ε₂ that the cap keeps, are the whole glass's. A nearly gapless cell's index can be a fifth from the others'. In plain r²SCAN this cell's gap is 0.74 eV at Γ, but 0.64 eV on the spectrum's mesh, so a gap at Γ overstates its band gap.", "check_against_measurements": "None of these values has been checked against measurements.", "atoms_in_the_cell": {"S": 9, "Sb": 8, "Se": 86}, "density_g_per_cm3": 4.196, "youngs_modulus_gpa": null, "mean_coordination": 2.097, "mean_bond_length_angstrom": 2.392, "formation_energy_ev_per_atom": 0.036, "static_dielectric_constant": 8.466, "refractive_index": 2.599, "tauc_gap_ev": 1.489, "bulk_modulus_gpa": null, "shear_modulus_gpa": null, "electronic_dielectric_constant": 7.205, "hse06_gap_between_levels_at_gamma_ev": 1.113, "failures": [], "structure_relaxed_by_dft": {"cubic_cell_side_angstrom": 14.717, "positions_angstrom": {"S": [[12.465, 1.173, 1.113], [2.554, 14.58, 1.75], [11.515, 1.257, 9.599], [11.525, 5.0, 10.019], [0.594, 0.466, 8.122], [2.233, 1.538, 7.858], [1.113, 11.48, 8.984], [9.175, 8.736, 4.918], [12.693, 13.164, 7.892]], "Sb": [[14.495, 5.093, 5.625], [10.53, 1.125, 14.323], [0.007, 10.751, 11.904], [5.52, 1.716, 6.21], [10.539, 13.806, 9.005], [1.446, 13.571, 3.736], [8.036, 6.644, 4.258], [10.249, 2.965, 10.909]], "Se": [[10.351, 9.184, 14.133], [11.738, 2.962, 13.002], [8.138, 1.489, 11.896], [0.391, 0.024, 10.389], [3.227, 11.025, 2.654], [12.244, 10.738, 11.118], [5.87, 7.591, 11.526], [9.573, 11.177, 2.422], [6.239, 11.018, 0.392], [3.215, 9.854, 4.642], [11.898, 5.474, 3.004], [1.731, 6.245, 2.655], [9.898, 8.148, 6.938], [8.691, 4.047, 8.445], [11.346, 6.359, 6.667], [6.733, 11.042, 5.462], [6.824, 3.514, 3.257], [0.566, 8.354, 2.691], [5.738, 7.853, 3.892], [3.449, 1.897, 10.975], [8.319, 14.708, 3.249], [1.845, 4.952, 7.161], [11.436, 14.029, 12.651], [1.229, 12.163, 6.859], [3.926, 2.82, 14.546], [0.745, 2.608, 2.801], [11.279, 11.188, 4.217], [14.169, 7.299, 11.553], [8.798, 6.631, 1.782], [3.561, 2.1, 4.57], [9.312, 11.0, 13.064], [7.219, 2.483, 1.119], [11.395, 1.682, 2.987], [3.024, 11.999, 13.81], [4.155, 10.337, 10.572], [11.893, 11.169, 7.456], [7.095, 7.845, 0.658], [1.733, 9.65, 1.226], [6.809, 11.541, 9.171], [0.082, 1.039, 4.441], [14.497, 12.539, 13.783], [5.533, 13.049, 5.198], [4.142, 1.047, 13.038], [13.503, 7.38, 6.396], [2.757, 5.696, 10.546], [12.504, 6.184, 0.84], [6.694, 2.944, 9.137], [6.031, 3.869, 14.39], [10.528, 1.617, 6.151], [12.451, 13.139, 3.96], [1.392, 7.596, 10.268], [13.514, 4.378, 9.457], [4.55, 3.932, 3.442], [1.107, 2.058, 11.19], [9.454, 13.327, 1.67], [12.778, 9.648, 9.106], [5.165, 3.876, 7.627], [10.812, 7.684, 12.389], [10.34, 3.743, 2.549], [5.864, 8.307, 7.847], [1.052, 10.24, 5.54], [1.494, 5.736, 0.397], [6.561, 6.741, 9.459], [9.289, 14.441, 6.737], [6.456, 13.753, 9.767], [9.037, 3.422, 6.2], [9.7, 5.806, 13.321], [3.441, 9.949, 12.877], [3.983, 0.099, 7.558], [3.554, 8.224, 7.482], [4.229, 6.049, 12.313], [5.212, 7.038, 1.755], [14.169, 12.572, 2.412], [14.457, 8.667, 13.455], [8.218, 11.489, 7.235], [14.116, 4.667, 0.108], [6.106, 13.952, 3.099], [2.963, 12.232, 9.995], [5.171, 12.952, 14.443], [7.068, 10.404, 12.992], [13.263, 3.494, 7.272], [0.986, 1.182, 0.967], [8.368, 4.855, 11.721], [12.163, 12.345, 14.099], [3.274, 6.397, 5.979], [8.246, 13.955, 11.426]]}}, "notes_on_the_results": {"why_null": "Values of youngs_modulus_gpa, bulk_modulus_gpa and shear_modulus_gpa that aren't known to be sound are left out."}, "run_times": ["melt and quench on a learned NEP in LAMMPS, and an anneal on PET-MAD-S 1.6, of which only 4 hot melts are used here, 6 runs (97 to 103 atoms): 910 to 1,415 s each on 4 vCPUs (AMD EPYC).", "r²SCAN+rVV10 dynamics in the DFT code, for one of a quench's four stages, 16 runs (97 to 103 atoms): 248 to 455 s each on one H100.", "r²SCAN+rVV10 relaxation, 4 runs (97 to 103 atoms): 298 to 697 s each on 8 vCPUs (Intel Xeon).", "r²SCAN optical spectrum and HSE06 levels in the DFT code, 4 runs (97 to 103 atoms): 260 to 391 s each on 16 vCPUs (AMD EPYC, Intel Xeon).", "r²SCAN+rVV10 elastic constants in the DFT code, with the ions' moves proposed by the learned potential PET-MAD-S 1.6, 4 runs (97 to 103 atoms): 219 to 288 s each on 16 vCPUs (AMD EPYC, Intel Xeon).", "r²SCAN response to a field in the DFT code, 4 runs (97 to 103 atoms): 21 to 24 s each on one H100.", "r²SCAN+rVV10 force constants in the DFT code, along moves proposed by the learned potential PET-MAD-S 1.6, 4 runs (97 to 103 atoms): 161 to 196 s each on 16 vCPUs (AMD EPYC, Intel Xeon)."]}